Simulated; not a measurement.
{"formula": "BaCa2Ge3O9", "space_group": "P-1", "property": "band gap under pressure", "method": {"name": "r²SCAN, from cells of slightly less and more volume with the shape and atoms relaxed, at 0 K", "program": "dft", "known_error": "In our tests of r²SCAN on nine mostly stiff crystals without moments, the gap's dE/d ln V was on average 1.0 eV from the measured one and its dE/dP 7 meV per GPa, though a soft crystal's error per GPa can be many times that."}, "notes": ["The remaining notes are on the crystal's structure and ground state.", "The gap in r²SCAN is typically 20 to 30% too narrow, by our tests."], "values": {"gap_slope_with_pressure_meV_per_GPa": 37.7, "gap_slope_with_log_volume_eV": -2.98, "least_direct_gap_slope_with_log_volume_eV": -2.75, "hydrostatic_bulk_modulus_GPa": 79.0}, "structure": {"cell": {"a": 6.88, "b": 6.931, "c": 9.813, "alpha": 87.72, "beta": 69.62, "gamma": 78.17}, "sites": [["Ba", "2i", 0.1725, 0.4528, 0.1478], ["Ca", "2i", 0.2175, 0.9437, 0.8264], ["Ca", "2i", 0.2884, 0.2105, 0.4818], ["Ge", "2i", 0.2163, 0.736, 0.4865], ["Ge", "2i", 0.2977, 0.944, 0.1855], ["Ge", "2i", 0.3759, 0.4141, 0.7723], ["O", "2i", 0.0018, 0.6535, 0.599], ["O", "2i", 0.1223, 0.865, 0.3514], ["O", "2i", 0.1533, 0.0242, 0.0751], ["O", "2i", 0.208, 0.6139, 0.8775], ["O", "2i", 0.2344, 0.2644, 0.7273], ["O", "2i", 0.3386, 0.8766, 0.5592], ["O", "2i", 0.4082, 0.5266, 0.3786], ["O", "2i", 0.4196, 0.1157, 0.2275], ["O", "2i", 0.4823, 0.714, 0.1142]], "relaxed_in": "r²SCAN", "starting_structure": "a guess, made by putting other elements into another crystal's structure, and relaxing or resizing it with learned potentials"}, "ground_state": {"method": "r²SCAN", "program": "dft", "energy_above_hull_meV_per_atom": 0, "band_gap_eV": 4.03, "magnetic_order": "none"}, "notes_on_the_results": {"notes": ["With 2% less and more volume (steps of 0.02 in ln V), and the shape and atoms relaxed, the pressure changes by +1.66 and −1.50 GPa, which is a bulk modulus of 79.0 GPa. Each 1% of volume changes a by 0.27%, b by 0.41% and c by 0.31%, and the angles too.", "The r²SCAN gap changes by +61 meV when squeezed and by −58 meV when stretched, so dE/d ln V is −2.98 eV and dE/dP is 37.7 meV per GPa.", "The least direct gap changes by +56 meV when squeezed and by −54 meV when stretched, so its dE/d ln V is −2.75 eV and its dE/dP is 34.8 meV per GPa."]}, "run_times": {"this_property": ["r²SCAN relaxation in a fixed cell, 9 runs (30 atoms, 112 k-points): from 43 s (3 steps) to 92 s (5 steps) on 16 vCPUs, summing to 9.1 min.", "r²SCAN single point with band energies, 3 runs (30 atoms, 24 k-points, bands at 77 k-points): 20 to 21 s each on 16 vCPUs (AMD EPYC), summing to 62 s.", "Together these used 2.7 vCPU-hours."]}}